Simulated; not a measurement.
{"formula": "GeAsP", "space_group": "P1", "property": "refractive index and optical absorption", "method": {"name": "r²SCAN+rVV10 by independent particles, moved to HSE06's gap, without excitons, local fields, phonons or spin–orbit coupling", "program": "dft", "known_error": "In our tests on 54 crystals with direct gaps over 1.2 eV, it missed the refractive index measured below the gap by 3% on average, while Abbe numbers were about a quarter too high, and absorption near the edge was often only half the measured."}, "notes": ["Local fields would lower the index and the absorption most for light polarised perpendicular to its layers. In our tests on four layered semiconductors, that index less the one within the layers was 0.2 to 0.6 too high, so a large birefringence may be half the real one, and a small one many times too small or of the wrong sign.", "The onsets share the error of HSE06's gap. In our tests on 150 semiconductors to which it gave 1 to 4 eV, HSE06 missed the measured gap by 0.3 eV on average, and was up to about 1 eV too narrow in ionic ones.", "Coordinates of k are in the reciprocal axes of the conventional cell."], "caution": "The crystal's structure or ground state is in some doubt; see the notes after the results.", "structure": {"cell": {"a": 4.947, "b": 5.004, "c": 6.799, "alpha": 108.84, "beta": 111.15, "gamma": 91.57}, "sites": [["Ge", "1a", 0, 0, 0], ["Ge", "1a", 0.4585, 0.9395, 0.2764], ["As", "1a", 0.6772, 0.6369, 0.0383], ["As", "1a", 0.7731, 0.404, 0.5386], ["P", "1a", 0.4118, 0.7076, 0.5156], ["P", "1a", 0.9799, 0.4349, 0.2819]], "relaxed_in": "r²SCAN+rVV10", "starting_structure": "a calculated one from the Alexandria database"}, "values": {"refractive_index_at_long_wavelengths": 3.39, "electronic_permittivity": 11.5, "refractive_index_at_589_nm": 4.22, "refractive_index_at_589_nm_by_polarisation": {"at 25° from c": 4.0, "at 28° from a": 4.07, "at 45° from b": 4.57}, "birefringence_at_long_wavelengths": 0.296, "birefringence_at_589_nm": 0.572, "abbe_number": null, "onset_of_direct_absorption_at_1_per_μm_eV": 1.72, "onset_above_band_gap_eV": 0.34, "onset_of_direct_absorption_at_10_per_μm_eV": 1.98, "direct_absorption_at_589_nm_per_μm": 13, "efficiency_of_an_ideal_solar_cell_0.5_μm_thick_by_direct_absorption_percent": 21.4}, "ground_state": {"method": "r²SCAN+rVV10", "program": "dft", "energy_above_hull_meV_per_atom": 132, "magnetic_order": "none"}, "notes_on_the_results": {"notes": ["Every transition is moved up by 0.35 eV, which makes the least direct gap 1.70 eV, as in HSE06. The band gap in HSE06 is 1.37 eV, and without phonons nothing is absorbed between the two.", "The transition across r²SCAN+rVV10's least direct gap, at a point near k = (0.24, −0.24, 0.04), is allowed: its Kane energy 2|p|²/m is 1.47 eV, as a mean over polarisations.", "Some polarisation reaches 1 per μm at 1.70 eV, and at 1.87 eV all of them do, a spread of 0.17 eV. The first polarisation lies at 46° from c and the last at 43° from a, 81° apart.", "Up to 9 eV, the mean ε₂, smoothed by 0.1 eV, has a peak of 16 at 4.2 eV.", "Light of 589 nm lies above the direct gap, so the index there is the real part of a complex one, which we haven't tested and which can change fast with the wavelength. The mean index doesn't rise from 656 nm to 486, where it is 4.22 and 4.02, so it has no Abbe number.", "Sunlight (AM1.5G) offers 33.9 mA/cm² above the band gap of 1.37 eV, of which a film 500 nm thick on a mirror, with no reflection at its front, absorbs 21.9 by direct transitions. With only the radiative loss of a perfect absorber with that gap, a film's efficiency would be 21.4%. With so indirect a gap a real film also absorbs with a phonon's help, as silicon does, and could be far more efficient.", "The remaining notes are on the crystal's structure and ground state.", "At its size, the gap in r²SCAN+rVV10 is typically 20 to 40% too narrow, by our tests, and can be under half the real one."]}, "run_times": {"this_property": ["HSE06 single point with band energies (6 atoms, 120 k-points, bands at 12 k-points): 36 s on 16 vCPUs (Intel Xeon).", "r²SCAN+rVV10 single point with independent-particle optics (6 atoms, 120 k-points, 60-point k-mesh for the optics, 62 bands, k·p interpolation between the k-points): 43 s on 4 vCPUs (Intel Xeon).", "r²SCAN+rVV10 single point with independent-particle optics (6 atoms, 120 k-points, 1 k-point for the optics, 10 empty bands): 45 s on 4 vCPUs (Intel Xeon).", "Together these used 15 vCPU-minutes."]}}